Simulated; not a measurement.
{"formula": "FeInNpO6", "space_group": "P4_2nm", "property": "magnetic ground state among collinear orders", "method": {"name": "r²SCAN+U (U = 2.5 eV on Fe)", "program": "dft", "known_error": "On oxides and halides with a U in our tests, it told rightly whether a magnet has a net moment or is an antiferromagnet in 158 of 184, missed measured ordered moments by 0.3 μB on average, and gave an order to 10 of 11 that really have none."}, "notes": ["The moments are spins alone, and a site's is that within a sphere whose radius is about 0.4 of its atom's shortest bond.", "A label such as O1 counts that element's sites, in the structure's order.", "The values with spin–orbit coupling rest on a further run, with no atom moved and the spins started along c. All the others leave it out. A small change in an actinide's spin doesn't show that the coupling matters little.", "A partly filled 5f shell has several states in r²SCAN, and a calculation can end in one that is up to 0.1 eV per atom above the lowest, with another gap and another ranking of the magnetic orders.", "The moments on neptunium are the spins alone, without the orbital moment, which opposes the spin and is usually as large or larger. The real moments on neptunium, and their order, may be quite different, or they may vanish.", "r²SCAN puts the filled 5f levels of neptunium too high and the empty ones too low, so the real gap may be much wider than r²SCAN's, as it was by 1.5 to 2 eV in our tests of three dioxides.", "With spin–orbit coupling a gap in r²SCAN+U is usually too narrow, so it needn't be nearer the real one than the gap without."], "caution": "Some of these results are doubtful; see the notes after them.", "values": {"magnetic_order": "ferromagnetic", "kind_of_order_is_decided_in_this_method": true, "net_moment_μB_per_formula_unit": 6.0, "magnetisation_T": 0.62, "site_moments_μB": {"Fe": 4.01, "Np": 1.13, "O1": 0.05, "O2": 0.04}, "with_spin_orbit": {"sizes_of_spin_moments_μB": {"Fe": 4.01, "Np": 1.04}, "net_spin_moment_μB_per_formula_unit": 5.94}, "without_it_on_the_same_k_points": {"sizes_of_spin_moments_μB": {"Fe": 4.01, "Np": 1.13}, "net_spin_moment_μB_per_formula_unit": 6.0}, "list_of_orders": [{"order": "parallel spins", "energy_meV_per_magnetic_atom": 0}, {"order": "spins opposed in half of the Fe–Np pairs at 3.22 Å, none at 3.77 Å and none of the Fe–Fe pairs at 4.84 Å", "energy_meV_per_magnetic_atom": 1.5}, {"order": "spins opposed in all of the Fe–Np pairs at 3.22 Å, none at 3.77 Å and none of the Fe–Fe pairs at 4.84 Å", "energy_meV_per_magnetic_atom": 2.9}, {"order": "Fe opposed to Np (spins opposed in all of the Fe–Np pairs at 3.22 Å, all at 3.77 Å and none of the Fe–Fe pairs at 4.84 Å)", "energy_meV_per_magnetic_atom": 37}]}, "structure": {"cell": {"a": 4.839, "c": 9.62}, "sites": [["Fe", "2a", 0, 0, 0], ["In", "2a", 0, 0, 0.3321], ["Np", "2a", 0, 0, 0.6654], ["O", "4c", 0.1871, 0.1871, 0.8349], ["O", "4c", 0.1971, 0.1971, 0.1575], ["O", "4c", 0.2039, 0.2039, 0.5067]], "relaxed_in": "r²SCAN+U (U = 2.5 eV on Fe)", "starting_structure": "a calculated one from the Alexandria database"}, "ground_state": {"method": "r²SCAN+U", "program": "dft", "energy_above_hull_meV_per_atom": 15}, "notes_on_the_results": {"notes": ["By their coarse meshes of k-points, the list's energies can be several meV off.", "This is the lowest state found from 15 collinear starts. The list's distances and energies, per Fe or Np atom, are from rougher runs with fewer k-points, on the structure relaxed from parallel spins. With the full k-points, and relaxed only where that promised a gain, the best other state of short period (spins opposed in all of the Fe–Np pairs at 3.22 Å, none at 3.77 Å and none of Fe–Fe at 4.84 Å) lies 2.9 meV per Fe or Np atom higher. An order that turns over less often, as with two layers up and two down, or unevenly, as with one spin in four, lies closer to parallel spins, at +1.5 meV per Fe or Np atom with the full k-points, but isn't counted as the best other state. The list leaves out further states, from +12.1 up."]}}